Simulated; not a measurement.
{"formula": "HfS3", "space_group": "P2_1/m", "property": "point defect", "of": {"defect": "As on S's site", "site": ["S", "2e", 0.0302, 0.25, 0.8277]}, "method": {"name": "r²SCAN+rVV10 supercell at one k-point, searched from several starting structures in PBEsol, corrected for its size, and set against HSE06's band edges", "program": "VASP 6.6.1, with our DFT code for the band edges and the permittivity, and pydefect 0.10.1 for the correction", "known_error": "Twenty-four acceptors' levels were 0.26 eV from measured ones on average, and mostly too deep; formation energies were 0.5 eV off for Schottky and Frenkel pairs, nearly all in halides, and a like calculation of neutral oxygen vacancies was 0.8 eV off."}, "notes": ["The remaining notes are on the crystal's structure and ground state.", "The gap in r²SCAN+rVV10 is typically 20 to 30% too narrow, by our tests."], "caution": "Some of these results are doubtful; see the notes after them.", "values": {"host_band_gap_eV": 1.97, "stable_charges": [3, 2, 1, 0, -1], "transition_levels": [{"charges": "+3/+2", "above_valence_band_eV": 0.21, "below_conduction_band_eV": 1.76}, {"charges": "+2/+1", "above_valence_band_eV": 0.47, "below_conduction_band_eV": 1.5}, {"charges": "+1/0", "above_valence_band_eV": 1.03, "below_conduction_band_eV": 0.94}, {"charges": "0/-1", "above_valence_band_eV": 1.32, "below_conduction_band_eV": 0.65}], "formation_energy_with_fermi_level_at_valence_band_top_eV": {"+3": 0.19, "+2": 0.4, "+1": 0.87, "0": 1.9, "-1": 3.22}, "formation_energy_with_fermi_level_in_mid_gap_eV": 1.86, "growth_for_these_energies": {"favours_the_defect": "most", "chemical_potentials_from_elements_at_0_K_eV": {"As": -0.2, "S": -0.15}, "in_equilibrium_with": ["solid HfS₂ from the Materials Project", "solid As₂S₃ from the Materials Project"]}, "unpaired_electrons": {"+3": 0, "+2": 1, "+1": 0, "0": 1, "-1": 0}, "capture_of_a_carrier": {"charge_before": -1, "captures": "hole", "zero_phonon_line_eV": 1.32, "relaxation_energy_eV": 0.3, "mean_phonon_energy_meV": 27, "huang_rhys_factor": 11.3, "classical_barrier_to_nonradiative_capture_eV": 0.87, "emission_peak_if_radiative_eV": 1.02, "emission_width_at_300_K_eV": 0.31}}, "structure": {"cell": {"a": 5.104, "b": 3.596, "c": 8.987, "beta": 97.43}, "sites": [["Hf", "2e", 0.2149, 0.25, 0.3453], ["S", "2e", 0.0302, 0.25, 0.8277], ["S", "2e", 0.6233, 0.25, 0.8301], ["S", "2e", 0.7377, 0.25, 0.4466]], "relaxed_in": "r²SCAN+rVV10", "starting_structure": "a calculated one from the Materials Project"}, "ground_state": {"method": "r²SCAN+rVV10", "program": "our DFT code", "energy_above_hull_meV_per_atom": 0, "magnetic_order": "none"}, "notes_on_the_results": {"notes": ["Charges from +3 to −1 were calculated, in a supercell of 48 atoms whose images lie 9.7 Å apart. There, at one k-point, VASP relaxed 17 defect structures with PBEsol, and then, with r²SCAN+rVV10, the best at each charge that the defect held. A relaxation stops, often at its first step in the second functional, once it is predicted to gain under 4 meV more in the first or 8 meV in the second, and that gain is counted. One that runs out of steps may have up to 50 meV left. The size correction (after Kumagai and Oba) uses a static permittivity of 5.8 to 14.6 by axis. Of three sites it is on the one that is lowest at a charge of −1, by 0.02 and 0.83 eV in PBEsol. Its other charges were started only there, and on another site its levels may differ.", "Aligned by the mean electrostatic potential, HSE06's valence-band top lies 0.34 eV below r²SCAN+rVV10's, and its conduction-band bottom 0.20 eV above r²SCAN+rVV10's, whose gap is 1.43 eV with the supercell's settings. These values leave out spin–orbit coupling, which hardly changes the ground state's gap. Unless it is said below, a deep level stays put while those edges move, so its depth changes by that edge's shift.", "At a charge of −1, it has 1 S at 2.26 Å and 2 Hf at 2.64 Å, where S had 1 S at 2.08 Å and 2 Hf at 2.59 Å. At a charge of 0, with one unpaired electron and 47% of the atoms' spin on one As, it has 1 S at 2.21 Å, where S had 1 S at 2.08 Å. At a charge of +1, it has 2 S at 2.22 to 2.38 Å, where S had 1 S at 2.08 Å, and lies 0.8 Å off the site. At a charge of +2, with one unpaired electron and 49% of the atoms' spin on one As, it has 2 S at 2.19 to 2.30 Å, where S had 1 S at 2.08 Å, and lies 0.9 Å off the site. At a charge of +3, it has 3 S at 2.22 to 2.40 Å, where S had 1 S at 2.08 Å, and lies 1.2 Å off the site.", "At a charge of −1 the defect can capture a hole from the valence-band top, which frees 1.32 eV. The atoms then move, by 2.2 amu^½ Å in mass-weighted distance, and give 0.30 eV to phonons, so the emission peaks at 1.02 eV. Of that relaxation, 0.08 eV is the correction for the cell's size, mostly for the ions' polarisation beyond it. The motion and its forces are only those within the cell. By the forces that set off that motion, the phonons' mean energy is 27 meV, and so the Huang–Rhys factor is 11. That makes the band 0.21 eV wide at half its height in the cold, and 0.31 eV at 300 K. The two states' parabolas cross 0.87 eV up, which is the classical barrier to capture without light. Any error in HSE06's gap passes into these energies. Stiff modes rule the phonons' mean energy, so the Huang–Rhys factor is a lower bound. In our tests in GaN, this method's emission peaks were 0.15 to 0.9 eV too low.", "So near the valence-band top, and at so high a charge, (+3/+2) may not lie in the gap at all, given the error of the correction for the cell's size.", "The level (+3/+2) lies inside r²SCAN's own valence band, and would leave the gap if it moved with that edge to HSE06's. Only the nearest neighbours are listed, so longer bonds may be left out."]}, "run_times": {"this_property": ["Our DFT code, r²SCAN single point, 2 runs (8 atoms): 3 s (60 k-points) and 7 s (252 k-points) on 4 vCPUs (AMD EPYC).", "Our DFT code, r²SCAN single point with band energies, 4 runs (8 atoms): from 4 s (60 k-points, bands at 11 k-points) to 10 s (120 k-points, bands at 4 k-points) on 4 vCPUs, summing to 27 s.", "Our DFT code, HSE06 single point with band energies (8 atoms, 96 k-points, bands at 4 k-points): 96 s on 16 vCPUs (Intel Xeon).", "Our DFT code, r²SCAN DFPT Γ-point phonons, permittivity and Born charges with their ground state (8 atoms, 96 k-points, 640-point k-mesh for the field's response in a reduced basis): 3.9 min on 16 vCPUs (AMD EPYC).", "pydefect, finite-size charge corrections, 19 runs: 2 to 3 s each on 4 vCPUs (Intel Xeon), summing to 39 s.", "Its runs, timed or not, include those on the perfect crystal, and any on an element, but not those behind its hull of competing phases."]}}